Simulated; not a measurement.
{"formula": "BaTiO3", "space_group": "P4mm", "property": "a dopant's or impurity's charge states, levels and formation energy", "of": {"defect": "interstitial Pd"}, "series": ["Guests between the atoms in BaTiO3 (P4mm)", "Pd between the atoms in different crystals"], "results": {"r²SCAN": {"method": {"name": "r²SCAN supercell at one k-point, searched from several starting structures in PBEsol, corrected for its size, and set against HSE06's band edges", "program": "VASP 6.6.1 for the supercells and the alignment of the band edges, and our DFT code for the host's permittivities, gap in HSE06 and competing phases, with our own scripts for the search, the relaxations and the size correction", "known_error": "As it's run here, against 10 measured levels of interstitials (all in Si or Ge), this method was 0.08 eV off on average, or 7% of the gap (18% at worst), where guessing mid-gap is 27% off. Any that it didn't find in the gap (2) count as at its edge. That passed our mark. As it's run here, against 33 measured levels of 4d and 5d metals on a site (21 in Si or Ge), this method was 0.18 eV off on average, or 14% of the gap (35% at worst), and mostly too high, where guessing mid-gap is 26% off. Any that it didn't find in the gap (5) count as at its edge. That passed our mark. The tests of the method as it's run here weren't blind: the calculation, and our rules for which values count, were refined after results on those cases had been seen, though nothing was fitted to them. Formation energies were checked only for 8 interstitial 3d metals in Si, and were 0.43 eV (16%) from measured ones on average, and mostly too low.", "formation_energies": "They are VASP's, all lowered by 0.50 eV, which is our DFT code's difference from it on single points at a charge of +2, each with its own elements. That is because VASP's PAW files here are lighter. The codes' difference can change with the guest's valence and bonds, so at another charge most of that shift may not apply."}, "values": {"host_band_gap_in_HSE06_eV": 3.31, "stable_charges": [4, 3, 2, 1, 0], "further_charges_may_be_stable": true, "transition_levels": [{"charges": "+4/+3", "above_valence_band_eV": 0.38, "below_conduction_band_eV": 2.93}, {"charges": "+3/+2", "above_valence_band_eV": 0.42, "below_conduction_band_eV": 2.89}, {"charges": "+2/+1", "rests_on": "the carrier's orbital in the distorted cell without it, which avoids self-interaction", "above_valence_band_eV": 2.75, "below_conduction_band_eV": 0.56, "kind": "electron localised at the defect"}, {"charges": "+1/0", "above_valence_band_eV": null, "below_conduction_band_eV": null}], "formation_energy_with_fermi_level_at_valence_band_top_eV": {"+4": -1.15, "+3": -0.77, "+2": -0.35, "+1": 2.39, "0": null}, "formation_energy_with_fermi_level_in_mid_gap_eV": 2.95, "growth_for_these_energies": {"favours_the_defect": "most", "chemical_potentials_from_elements_at_0_K_eV": {"Pd": 0.0}, "in_equilibrium_with": ["elemental Pd"]}, "unpaired_electrons": {"+4": 2, "+3": 1, "+2": 0, "+1": 1}, "capture_of_a_carrier": {"charge_before": 1, "captures": "hole", "zero_phonon_line_eV": 2.75, "relaxation_energy_eV": 1.06, "mean_phonon_energy_meV": 63, "huang_rhys_factor": 17.0, "classical_barrier_to_nonradiative_capture_eV": 0.67, "emission_peak_if_radiative_eV": 1.69, "emission_width_at_300_K_eV": 0.66}}, "bader_charges": {"method": "Bader's partition of r²SCAN's density in our DFT code, on VASP's structures and spins, in units of e. They are usually much smaller than formal charges.", "by_the_cell's_charge": {"+4": {"guest": 1.04, "nearest_neighbours": [{"element": "O", "count": 4, "mean_charge": -1.06, "in_the_perfect_crystal": -1.3}]}, "+3": {"guest": 0.95, "nearest_neighbours": [{"element": "O", "count": 4, "mean_charge": -1.13, "in_the_perfect_crystal": -1.3}]}, "+2": {"guest": 0.78, "nearest_neighbours": [{"element": "O", "count": 4, "mean_charge": -1.19, "in_the_perfect_crystal": -1.3}]}}}, "second_code": {"method": "Our DFT code repeated the stable states in r²SCAN as single points on VASP's structures and spins, with its own PAW files and its own energies of the elements. It then searched each for a lower electronic state, with the spin free and the atoms held. The structures, the band edges, any change in a larger supercell and any hydrogen-like estimate are taken from the first calculation, so those aren't checked. For a localised carrier only the closed shell at its structure was repeated, since its energy is taken from that.", "levels_above_valence_band": {"(+4/+3)": {"VASP_eV": 0.38, "dft_eV": 0.41, "difference_as_percent_of_the_gap": 1.1}, "(+3/+2)": {"VASP_eV": 0.42, "dft_eV": 0.44, "difference_as_percent_of_the_gap": 0.8}, "(+2/+1)": {"VASP_eV": 2.75, "dft_eV": 2.73, "difference_as_percent_of_the_gap": -0.5}}, "formation_energy_from_the_elements_in_mid_gap": {"dft_eV": 2.95, "difference_as_percent": -14.6}, "search_by_charge": {"+4": "It found no state more than 0.05 eV lower.", "+3": "It found no state more than 0.05 eV lower.", "+2": "It found no state more than 0.05 eV lower."}}}, "HSE06": {"method": {"name": "HSE06 supercell at one k-point, with the atoms relaxed from where r²SCAN left them after a search in PBEsol, and also from where the other hybrid did, and corrected for its size", "program": "Our DFT code, after the semilocal runs in VASP 6.6.1, with our own scripts for the search, the relaxations and the size correction", "known_error": "As it's run here, against 9 measured levels of interstitials (all in Si or Ge), this method was 0.13 eV off on average, or 12% of the gap (28% at worst), where guessing mid-gap is 26% off. Any that it didn't find in the gap (2) count as at its edge. That missed our pass mark, since it lacked over a fifth of the levels. It gave no value for 1 more. As it's run here, against 33 measured levels of 4d and 5d metals on a site (21 in Si or Ge), this method was 0.12 eV off on average, or 10% of the gap (32% at worst), and mostly too high, where guessing mid-gap is 26% off. Any that it didn't find in the gap (6) count as at its edge. That passed our mark. The tests of the method as it's run here weren't blind: the calculation, and our rules for which values count, were refined after results on those cases had been seen, though nothing was fitted to them."}, "values": {"host_band_gap_eV": 3.35, "stable_charges": [3, 2, 1, 0], "further_charges_may_be_stable": true, "transition_levels": [{"charges": "+3/+2", "above_valence_band_eV": 0.11, "below_conduction_band_eV": 3.23}, {"charges": "+2/+1", "above_valence_band_eV": 2.93, "below_conduction_band_eV": 0.42}, {"charges": "+1/0", "above_valence_band_eV": 3.22, "below_conduction_band_eV": 0.13}], "capture_of_a_carrier": {"charge_before": 1, "captures": "hole", "zero_phonon_line_eV": 2.93, "relaxation_energy_eV": 1.3, "mean_phonon_energy_meV": 64, "huang_rhys_factor": 20.4, "classical_barrier_to_nonradiative_capture_eV": 0.51, "emission_peak_if_radiative_eV": 1.63, "emission_width_at_300_K_eV": 0.74}}}, "DD-RSH-CAM": {"method": {"name": "DD-RSH-CAM supercell at one k-point, with the atoms relaxed from where r²SCAN left them after a search in PBEsol, and also from where the other hybrid did, and corrected for its size", "program": "Our DFT code, after the semilocal runs in VASP 6.6.1, with our own scripts for the search, the relaxations and the size correction", "known_error": "As it's run here, against 9 measured levels of interstitials (all in Si or Ge), this method was 0.23 eV off on average, or 20% of the gap (54% at worst), and mostly too high, where guessing mid-gap is 26% off. Any that it didn't find in the gap (2) count as at its edge. That missed our pass mark, since it lacked over a fifth of the levels. It gave no value for 1 more. As it's run here, against 31 measured levels of 4d and 5d metals on a site (21 in Si or Ge), this method was 0.17 eV off on average, or 13% of the gap (32% at worst), and mostly too high, where guessing mid-gap is 25% off. Any that it didn't find in the gap (6) count as at its edge. That passed our mark. It gave no value for 2 more. The tests of the method as it's run here weren't blind: the calculation, and our rules for which values count, were refined after results on those cases had been seen, though nothing was fitted to them."}, "values": {"host_band_gap_eV": 4.31, "stable_charges": [4, 2, 1, 0], "further_charges_may_be_stable": true, "transition_levels": [{"charges": "+4/+2", "above_valence_band_eV": 0.57, "below_conduction_band_eV": 3.74}, {"charges": "+2/+1", "above_valence_band_eV": 3.4, "below_conduction_band_eV": 0.91}, {"charges": "+1/0", "above_valence_band_eV": 3.99, "below_conduction_band_eV": 0.32}], "capture_of_a_carrier": {"charge_before": 1, "captures": "hole", "zero_phonon_line_eV": 3.4, "relaxation_energy_eV": 1.42, "mean_phonon_energy_meV": 65, "huang_rhys_factor": 21.9, "classical_barrier_to_nonradiative_capture_eV": 0.69, "emission_peak_if_radiative_eV": 1.98, "emission_width_at_300_K_eV": 0.78}}}}, "formation_energy_from_the_elements_in_mid_gap": {"about": "The guest comes from its element at 0 K, and any atom that it replaces returns to its own, so no compound limits their chemical potentials. The Fermi level is in the middle of HSE06's gap, and each method has its own lowest charge there. The elements have r²SCAN's structures and magnetic orders in each method, but for weak moments and moves worth under 0.05 eV, and any change that r²SCAN found in a larger supercell is added in each. Unless it's noted otherwise, the r²SCAN and rev-vdW-DF2 values are VASP's, shifted by our DFT code's difference from it on single points in r²SCAN. The HSE06 value comes from the same code and supercells as its levels, with no dispersion forces. The rev-vdW-DF2 value comes from single points in VASP on r²SCAN's structures and spins, at each charge within 0.5 eV of the lowest in r²SCAN. HSE06's and rev-vdW-DF2's formation energies haven't been checked against measurements. HSE06's value rests on elemental Pd, and a hybrid is poorly suited to a metal with partly filled d bands. The shift of VASP's values is 0.50 eV downwards.", "r²SCAN": {"program": "VASP, shifted towards our DFT code", "charge": 2, "energy_eV": 2.95}, "HSE06": {"program": "our DFT code", "charge": 2, "energy_eV": 2.57, "by_charge_with_fermi_level_at_valence_band_top_eV": {"+3": -0.89, "+2": -0.78, "+1": 2.15, "0": 5.37}}, "rev-vdW-DF2": {"program": "VASP, shifted towards our DFT code", "charge": 2, "energy_eV": 3.11}, "agreement": {"on_the_sign": "they agree", "spread_eV": 0.54, "spread_as_percent_of_the_mean_size": 19}}, "explaining_quantities": {"about": "These are for the first supercell, and the charges that came out stable, except those whose energy is only an estimate. Each functional relaxes from the last one's structure, and stops once it's predicted to gain under 8 meV more (16 in r²SCAN, after its first step), so distances may be a few hundredths of an Å off its own minimum, or still the last one's. One k-point can split bonds that should be equal, by as much as 6% for a soft centre in a narrow gap, and so a splitting of that size doesn't show a real distortion. A guest's move off its site may be false too. Orbitals are Kohn–Sham ones at the supercell's one k-point, which misses the band edges, and count from that functional's own valence-band top with no correction for the cell's charge, so they aren't transition levels. The nearest atoms needn't all be bonded.", "host_band_edges_on_r²SCAN's_structure_with_the_mean_potentials_aligned": {"r²SCAN": {"valence_band_top_eV": 0.0, "conduction_band_bottom_eV": 2.18}, "HSE06": {"valence_band_top_eV": -0.72, "conduction_band_bottom_eV": 2.58}}, "r²SCAN": {"moments_and_shares": "within VASP's atomic spheres", "by_charge": {"+4": {"nearest_atoms_Å": {"O": [1.93, 1.94, 1.95, 1.95]}, "largest_move_of_a_host_atom_Å": 0.64, "the_cell's_moment_μB": 2, "moment_on_the_guest_μB": 0.38, "highest_filled_orbital": {"eV": -0.45, "percent_on_the_guest": 2}, "lowest_empty_orbital": {"eV": -0.21, "percent_on_the_guest": 22}}, "+3": {"nearest_atoms_Å": {"O": [1.93, 1.93, 2.01, 2.01]}, "largest_move_of_a_host_atom_Å": 0.64, "the_cell's_moment_μB": 1, "moment_on_the_guest_μB": 0.28, "highest_filled_orbital": {"eV": -0.39, "percent_on_the_guest": 16}, "lowest_empty_orbital": {"eV": -0.12, "percent_on_the_guest": 33}}, "+2": {"nearest_atoms_Å": {"O": [2.01, 2.01, 2.01, 2.01]}, "largest_move_of_a_host_atom_Å": 0.61, "the_cell's_moment_μB": 0, "highest_filled_orbital": {"eV": -0.28, "percent_on_the_guest": 30}, "lowest_empty_orbital": {"eV": 2.47, "percent_on_the_guest": 1}}, "+1": {"nearest_atoms_Å": {"O": [2.12, 2.12, 2.13, 2.13], "Ba": [2.6, 2.61]}, "largest_move_of_a_host_atom_Å": 0.58, "percent_of_the_trapped_carrier_on_the_guest": 53}}}, "HSE06": {"moments_and_shares": "Hirshfeld's and Voronoi's, in our DFT code", "by_charge": {"+3": {"nearest_atoms_Å": {"O": [1.9, 1.9, 1.99, 1.99]}, "largest_move_of_a_host_atom_Å": 0.66, "the_cell's_moment_μB": 1, "moment_on_the_guest_μB": 0.37, "highest_filled_orbital": {"eV": -0.47, "percent_on_the_guest": 2}, "lowest_empty_orbital": {"eV": 0.93, "percent_on_the_guest": 36}}, "+2": {"nearest_atoms_Å": {"O": [1.99, 1.99, 1.99, 1.99]}, "largest_move_of_a_host_atom_Å": 0.63, "the_cell's_moment_μB": 0, "highest_filled_orbital": {"eV": -0.33, "percent_on_the_guest": 26}, "lowest_empty_orbital": {"eV": 3.7, "percent_on_the_guest": 0}}, "+1": {"nearest_atoms_Å": {"O": [2.13, 2.13, 2.13, 2.14], "Ba": [2.61, 2.61]}, "largest_move_of_a_host_atom_Å": 0.59, "the_cell's_moment_μB": 1, "moment_on_the_guest_μB": 0.63, "highest_filled_orbital": {"eV": 1.73, "percent_on_the_guest": 44}, "lowest_empty_orbital": {"eV": 3.78, "percent_on_the_guest": 1}}, "0": {"nearest_atoms_Å": {"O": [1.99, 2.24, 2.27, 2.54]}, "largest_move_of_a_host_atom_Å": 0.51, "the_cell's_moment_μB": 0, "highest_filled_orbital": {"eV": 1.71, "percent_on_the_guest": 46}, "lowest_empty_orbital": {"eV": 3.92, "percent_on_the_guest": 3}}}}, "DD-RSH-CAM": {"moments_and_shares": "Hirshfeld's and Voronoi's, in our DFT code", "by_charge": {"+4": {"nearest_atoms_Å": {"O": [1.93, 1.93, 1.94, 1.95]}, "largest_move_of_a_host_atom_Å": 0.68, "the_cell's_moment_μB": 2, "moment_on_the_guest_μB": 0.24, "highest_filled_orbital": {"eV": -0.46, "percent_on_the_guest": 1}, "lowest_empty_orbital": {"eV": 2.19, "percent_on_the_guest": 13}}, "+2": {"nearest_atoms_Å": {"O": [1.99, 1.99, 1.99, 1.99]}, "largest_move_of_a_host_atom_Å": 0.64, "the_cell's_moment_μB": 0, "highest_filled_orbital": {"eV": -0.32, "percent_on_the_guest": 25}, "lowest_empty_orbital": {"eV": 4.69, "percent_on_the_guest": 0}}, "+1": {"nearest_atoms_Å": {"O": [2.13, 2.13, 2.13, 2.13], "Ba": [2.6, 2.61]}, "largest_move_of_a_host_atom_Å": 0.59, "the_cell's_moment_μB": 1, "moment_on_the_guest_μB": 0.67, "highest_filled_orbital": {"eV": 1.56, "percent_on_the_guest": 40}, "lowest_empty_orbital": {"eV": 4.77, "percent_on_the_guest": 1}}, "0": {"nearest_atoms_Å": {"O": [2.0, 2.24, 2.28, 2.53]}, "largest_move_of_a_host_atom_Å": 0.51, "the_cell's_moment_μB": 0, "highest_filled_orbital": {"eV": 1.84, "percent_on_the_guest": 48}, "lowest_empty_orbital": {"eV": 4.9, "percent_on_the_guest": 3}}}}}, "structure": {"host": {"relaxed_in": "r²SCAN", "relaxed_by": "our DFT code", "cell": {"a": 3.972, "c": 4.113}, "sites": [["Ba", "1a", 0, 0, 0], ["Ti", "1b", 0.5, 0.5, 0.4818], ["O", "1b", 0.5, 0.5, 0.0394], ["O", "2c", 0.5, 0, 0.5223]], "starting_structure": "a measured one from the Crystallography Open Database"}, "defect_in_r²SCAN": {"supercell_vectors_Å": [[-3.972, -7.944, -4.113], [3.972, -7.944, 4.113], [-7.944, 3.972, 4.113]], "the_16_nearest_atoms_from_the_guest_by_charge_Å": {"+4": [["O", -0.01, 1.93, 0.06], ["O", 0.01, -1.94, 0.05], ["O", -1.95, 0.0, 0.07], ["O", 1.95, 0.01, 0.05], ["Ba", 0.01, 0.02, 2.64], ["Ba", -0.04, -0.02, -2.65], ["Ti", 2.09, 2.09, -0.12], ["Ti", 2.1, -2.1, -0.14], ["Ti", -2.11, -2.09, -0.12], ["Ti", -2.12, 2.09, -0.11], ["O", 1.94, 1.95, -1.94], ["O", -1.97, 1.96, -1.92], ["O", -1.97, -1.97, -1.94], ["O", 1.96, -1.97, -1.96], ["O", -1.95, -1.95, 2.12], ["O", -1.98, 1.97, 2.17]], "+3": [["O", -1.92, 0.0, 0.06], ["O", 1.93, 0.0, 0.05], ["O", -0.01, 2.01, 0.08], ["O", 0.01, -2.01, 0.04], ["Ba", 0.0, 0.03, 2.64], ["Ba", -0.03, -0.02, -2.64], ["Ti", 2.03, 2.1, -0.13], ["Ti", 2.04, -2.1, -0.15], ["Ti", -2.06, -2.09, -0.13], ["Ti", -2.07, 2.1, -0.13], ["O", 1.94, 1.95, -1.94], ["O", -1.98, -1.97, -1.95], ["O", -1.98, 1.97, -1.95], ["O", 1.98, -1.97, -1.97], ["O", -1.96, -1.94, 2.14], ["O", 1.98, 1.98, 2.2]], "+2": [["O", -0.01, 2.01, 0.07], ["O", 0.01, -2.01, 0.03], ["O", 2.01, 0.0, 0.06], ["O", -2.01, 0.0, 0.05], ["Ba", 0.02, 0.03, 2.62], ["Ba", -0.03, -0.02, -2.63], ["Ti", 2.03, 2.04, -0.14], ["Ti", 2.04, -2.06, -0.16], ["Ti", -2.06, -2.04, -0.14], ["Ti", -2.06, 2.05, -0.14], ["O", 1.95, 1.96, -1.96], ["O", -1.98, 1.98, -1.96], ["O", -1.98, -1.98, -1.97], ["O", 1.98, -1.98, -1.99], ["O", -1.95, -1.95, 2.16], ["O", -1.99, 1.98, 2.22]], "+1": [["O", -2.12, 0.0, 0.06], ["O", 0.02, -2.12, 0.05], ["O", 2.13, 0.01, 0.07], ["O", 0.0, 2.13, 0.08], ["Ba", -0.03, -0.01, -2.6], ["Ba", 0.03, 0.03, 2.61], ["Ti", 2.0, 2.0, -0.11], ["Ti", 2.0, -2.01, -0.12], ["Ti", -2.03, -2.0, -0.1], ["Ti", -2.02, 2.01, -0.1], ["O", 1.95, 1.96, -1.93], ["O", -1.97, -1.97, -1.94], ["O", -1.97, 1.98, -1.93], ["O", 1.98, -1.97, -1.95], ["O", -1.94, -1.94, 2.17], ["O", -1.98, 1.98, 2.23]]}}}, "notes": {"on all the methods": ["By its imaginary polar vibration the perfect crystal would distort at 0 K, and these numbers are for the undistorted form.", "Charges from +4 to 0 were calculated, in a supercell of 60 atoms whose images lie 9.8 Å apart. There, at one mean-value k-point, away from Γ, VASP relaxed 150 defect structures with PBEsol, and then, with r²SCAN, the best at each charge that the defect held. A relaxation stops, often at its first step in the second functional, once it is predicted to gain under 4 meV more in the first or 8 meV in the second (16 after its first step), and that gain is counted. One that runs out of steps may have up to 50 meV left. The size correction (after Kumagai and Oba) uses a static permittivity taken as 21 to over 200 by axis. In our DFT code's perturbation theory with r²SCAN a polar vibration is imaginary, at 130i cm⁻¹, so the crystal has no static permittivity of its own, and that vibration is taken as real and very soft. Of the structures in PBEsol, 120 began from random places, at charges of +4, +3, +2, +1 and 0, and seven of these came to no usable end. An earlier best structure at each such charge was also relaxed further in PBEsol, towards a tolerance of 0.2 meV. Where PBEsol left other forms near the best there, the lowest few were relaxed in r²SCAN too. Last, four in PBEsol began from the best structure of a nearby charge. That stage found no clearly lower state that is counted.", "With r²SCAN, VASP also ran the states that are stable or nearly so in a larger supercell, of 130 atoms whose images lie 12.6 Å apart, but at a charge of +4, a carrier that was held in the first cell didn't stay localised there by our test, which can be too strict. So they all keep the first cell's energies, of which that state's is less sure than usual.", "Only its likeliest places and some random ones were calculated, so a lower one may have been missed.", "A guest that takes a host atom's site, and leaves that atom between the others, can count as this defect too, but the search often misses such forms. The values aren't compared with those of the two as separate defects, which may cost less.", "Only the nearest neighbours are listed, so longer bonds may be left out.", "Every value leaves out spin–orbit coupling, which in r²SCAN hardly changes the host's gap.", "The host was relaxed with its symmetry kept. On a coarser k-mesh that both codes took, VASP's gap with the supercell's PAW files differs from our DFT code's in HSE06 by −0.095 eV (−2.9%), and in DD-RSH-CAM by −0.104 eV (−2.4%). The conduction-band bottom is set by our DFT code's gap, so depths below it from VASP's cells would change by as much against VASP's own.", "DD-RSH-CAM's share of exact exchange comes from the electronic permittivity in r²SCAN, and wasn't made self-consistent. Fitted to the screening in the random-phase approximation on r²SCAN's bands, its inverse range is 1.45 Å⁻¹.", "The search can still miss a lower structure. In 91 settled defects of a random sample, twelve further random starting structures at each charge that they held lowered the least energy at some Fermi level by over 0.1 eV in 11, in r²SCAN's first supercell. The median of those falls was 0.4 eV (17% of the gap), and the largest 1.9 eV. Counting unstable charges too, 27 of 424 states fell by over 0.1 eV. This record's search had one more round than was tested there, and how often that still misses a structure wasn't measured.", "To scale any error here, 0.1 eV is 3% of this crystal's gap in HSE06. The tests and other runs of ours that the methods' notes cite mostly used earlier builds of the programs."], "on r²SCAN": ["Aligned by the mean electrostatic potential, HSE06's valence-band top lies 0.73 eV below r²SCAN's, and its conduction-band bottom 0.40 eV above r²SCAN's, whose gap is 2.18 eV with the supercell's settings. Unless it is said below, a deep level stays put while those edges move, so its depth changes by that edge's shift.", "At the level (+2/+1) the electron is localised on a single Pd (one with 4 O neighbours). Its energy is taken from the orbital that it fills, in the distorted cell with that orbital empty, since r²SCAN would spread it out, and moves with the conduction-band bottom from r²SCAN to HSE06. The level (+1/0) isn't given: a further electron may well be held like the one before it, but this method can't show how deeply. It isn't known whether the defect can turn negative.", "At a charge of +2, it has 4 O at 2.01 Å. At a charge of +3, with one unpaired electron and 70% of the atoms' spin on one Pd and two O, it has 4 O at 1.93 to 2.01 Å. At a charge of +4, with two unpaired electrons and 60% of the atoms' spin on one Pd and four O, it has 4 O at 1.94 Å. At a charge of +1 the defect has the localised electron. 53% of its orbital is on one Pd, with 40% in all on four O nearby. The Pd's 4 bonds to O, of 2.01 Å, lengthen by 0.12 Å.", "At a charge of +1 the defect can capture a hole from the valence-band top, which frees 2.75 eV. The atoms then move, by 1.5 amu^½ Å in mass-weighted distance, and give 1.06 eV to phonons, so the emission peaks at 1.69 eV. Of that relaxation, 0.33 eV is the correction for the cell's size, mostly for the ions' polarisation beyond it. The motion and its forces are only those within the cell. By the forces that set off that motion, the phonons' mean energy is 63 meV, and so the Huang–Rhys factor is 17. That makes the band 0.61 eV wide at half its height in the cold, and 0.66 eV at 300 K. The two states' parabolas cross 0.67 eV up, which is the classical barrier to capture without light. Any error in HSE06's gap passes into these energies. Stiff modes rule the phonons' mean energy, so the Huang–Rhys factor is a lower bound. This isn't the light of a transition within Pd's own d or f shells, which wasn't calculated. The hole is taken from its band's edge, though by this method it first traps itself in this crystal, by perhaps 0.20 eV, which would lower the zero-phonon line by as much. In our tests of an earlier version of this method in GaN, emission peaks were 0.15 to 0.9 eV too low, or 4 to 26% of its gap.", "Where Pd has a partly filled d or f shell, its levels are less sure, since r²SCAN misplaces such a shell.", "These further numbers aren't settled. By r²SCAN's own states, at +4, +3, +2, +1 and 0, without the trapped one, (+1/0) lies 0.21 eV below the conduction-band bottom.", "These numbers aren't settled, and are only for information. With the Fermi level at the valence-band top, the formation energy came out at 5.70 eV or less at a charge of 0. A bound isn't a run's energy, but that of the next charge with a weakly bound carrier added.", "With the Fermi level less than 0.29 eV above the valence-band top its energy is below zero, so it would form until it had pushed the Fermi level back.", "The level (+4/+3) lies inside r²SCAN's own valence band, and would leave the gap if it moved with that edge to HSE06's. The level (+3/+2) lies inside r²SCAN's own valence band, and would leave the gap if it moved with that edge to HSE06's. The charge +3 is stable by only 0.02 eV, which is within this method's error, so it may not be stable at all. In such a compound of Ti, HSE06's gap may be too wide as well as too narrow, and the levels' depths err with it. The edges' error also passes into the formation energies of charged states, and of those with a shallow or localised carrier.", "The chemical potentials rest on energies at 0 K in r²SCAN, by our DFT code, of the elements, the host and any competing phases, each relaxed within its symmetry and searched for lower magnetic states in small cells. Those phases were picked from lists of known and predicted crystals by earlier calculations and learned potentials' estimates, so one may have been missed. Unmeasured cells that seem to be only the host with a little of the guest weren't counted."], "on HSE06": ["Our DFT code then relaxed the perfect cell and seven of the defect's structures in HSE06, on the same lattice. The perfect cell's atoms moved by up to 0.03 Å, which gained 0.16 eV, and the defect's structures were given the same moves beforehand. The valence-band top and the gap of 3.35 eV are HSE06's by our DFT code for the crystal's own cell, whose atoms were relaxed likewise, but on a k-mesh and with its symmetry kept. That widened the gap by 0.04 eV.", "At each structure's end our DFT code searched for a lower electronic state, with the net spin free. The atoms were held in that search, so it can miss a state that is lower only once they have moved. For the states that count it found none more than 0.03 eV lower.", "At a charge of +4 the defect was also relaxed from the structure and spin that it has in DD-RSH-CAM, which gave no clearly lower state that it holds tightly.", "As the Fermi level rises through the gap, the defect's charge goes from +3 to +2, then +1, then 0. (+3/+2) lies 0.11 eV above the valence-band top and 3.23 eV below the conduction-band bottom. (+2/+1) lies 2.93 eV above the valence-band top and 0.42 eV below the conduction-band bottom. (+1/0) lies 3.22 eV above the valence-band top and 0.13 eV below the conduction-band bottom. No negative state was found to be stable in the gap.", "Counting from the valence-band top, the study from r²SCAN's energies, in HSE06's gap of 3.31 eV on r²SCAN's structure, has (+4/+3) at 0.38 eV; (+3/+2) at 0.42 eV; (+2/+1) at 2.75 eV; (+1/0) not settled. That study's energy at a charge of +1 isn't plain r²SCAN's, whose self-interaction tends to spread a carrier. The trapped electron's energy is taken from its orbital, as calculated in the same structure without that carrier.", "At a charge of +2, it has 4 O at 1.99 Å. At a charge of +3, with one unpaired electron and 89% of the atoms' spin on one Pd and two O, it has 4 O at 1.90 to 1.99 Å. At a charge of +1, with one unpaired electron and 57% of the atoms' spin on one Pd, it has 4 O at 2.13 Å. At a charge of 0, it has 3 O at 1.99 to 2.27 Å.", "The defect's own relaxation in HSE06 gained 0.16 eV at +4, 0.08 eV at +3, 0.03 eV at +2, 0.02 eV at +1 and 0.05 eV at 0. With self-interaction taken out, the study in r²SCAN traps an electron 0.56 eV from the conduction-band bottom, at a charge of +1. Methods can differ by half an eV or more on such a carrier, even on one structure.", "At a charge of +1 the defect can capture a hole from the valence-band top, which frees 2.93 eV. The atoms then move, by 1.8 amu^½ Å in mass-weighted distance, and give 1.30 eV to phonons, so the emission peaks at 1.63 eV. Of that relaxation, 0.36 eV is the correction for the cell's size, mostly for the ions' polarisation beyond it. The motion and its forces are only those within the cell. By the forces that set off that motion, the phonons' mean energy is 64 meV, and so the Huang–Rhys factor is 20. That makes the band 0.68 eV wide at half its height in the cold, and 0.74 eV at 300 K. The two states' parabolas cross 0.51 eV up, which is the classical barrier to capture without light. Any error in HSE06's gap passes into these energies. Stiff modes rule the phonons' mean energy, so the Huang–Rhys factor is a lower bound. This isn't the light of a transition within Pd's own d or f shells, which wasn't calculated. This hybrid's light, as it's calculated here, wasn't checked against measurement.", "Where Pd has a partly filled d or f shell, its levels are less sure, since its starting structures and spins come from semilocal functionals, and a hybrid too can misplace such a shell. No run was made at a negative charge, since the search stops where PBEsol shows no level of the defect's own for more electrons, so such a state isn't ruled out. That near the valence-band top, and at so high a charge, (+3/+2) may not lie in the gap at all, given the error of the correction for the cell's size.", "In such a compound of Ti, HSE06's gap may be too wide as well as too narrow, and the levels' depths err with it."], "on DD-RSH-CAM": ["Our DFT code then relaxed the perfect cell and seven of the defect's structures in DD-RSH-CAM, on the same lattice. The perfect cell's atoms moved by up to 0.04 Å, which gained 0.24 eV, and the defect's structures were given the same moves beforehand. The valence-band top and the gap of 4.31 eV are DD-RSH-CAM's by our DFT code for the crystal's own cell, whose atoms were relaxed likewise, but on a k-mesh and with its symmetry kept. That widened the gap by 0.05 eV. DD-RSH-CAM's share of exact exchange falls from 100% at short range to 18% at long range, which is the inverse of the crystal's electronic permittivity, and is half way between at 0.3 Å. Where a band edge is made of d levels whose shell isn't full, DD-RSH-CAM's gap can be far too wide: by 1 to 3 eV in the monoxides from MnO to NiO (Liu et al., 2020, J. Phys.: Condens. Matter 32, 015502). In our tests it is 0.7 eV too wide in TiO₂, whose shell is empty, and in LiCoO₂, whose cobalt has no moment, it is 6.5 eV where HSE06 gives 4.2.", "At each structure's end our DFT code searched for a lower electronic state, with the net spin free. The atoms were held in that search, so it can miss a state that is lower only once they have moved. For the states that count it found none more than 0.03 eV lower.", "At a charge of +4 the defect was also relaxed from the structure and spin that it has in HSE06, which gave no clearly lower state that it holds tightly.", "As the Fermi level rises through the gap, the defect's charge goes from +4 to +2, then +1, then 0. (+4/+2) lies 0.57 eV above the valence-band top and 3.74 eV below the conduction-band bottom. It takes more than one electron at once, but there the charge +3 lies 0.06 eV higher, so near that a negative U isn't shown. (+2/+1) lies 3.40 eV above the valence-band top and 0.91 eV below the conduction-band bottom. (+1/0) lies 3.99 eV above the valence-band top and 0.32 eV below the conduction-band bottom. No negative state was found to be stable in the gap.", "Counting from the valence-band top, the study from r²SCAN's energies, in HSE06's gap of 3.3 eV, has (+4/+3) at 0.38 eV; (+3/+2) at 0.42 eV; (+2/+1) at 2.75 eV; (+1/0) not settled. That puts (+4/+3) 2.93 eV, (+3/+2) 2.89 eV and (+2/+1) 0.56 eV below HSE06's conduction-band bottom. That study's energy at a charge of +1 isn't plain r²SCAN's, whose self-interaction tends to spread a carrier. The trapped electron's energy is taken from its orbital, as calculated in the same structure without that carrier.", "At a charge of +2, it has 4 O at 1.99 Å. At a charge of +1, with one unpaired electron and 58% of the atoms' spin on one Pd, it has 4 O at 2.13 Å and 1 Ba at 2.60 Å. At a charge of +4, with two unpaired electrons and 67% of the atoms' spin on two O, it has 4 O at 1.94 Å. At a charge of 0, it has 3 O at 2.00 to 2.28 Å.", "The defect's own relaxation in DD-RSH-CAM gained 0.53 eV at +4, 0.17 eV at +3, 0.07 eV at +2, 0.04 eV at +1 and 0.08 eV at 0. With self-interaction taken out, the study in r²SCAN traps an electron 0.56 eV from the conduction-band bottom, at a charge of +1. Methods can differ by half an eV or more on such a carrier, even on one structure.", "At a charge of +1 the defect can capture a hole from the valence-band top, which frees 3.40 eV. The atoms then move, by 1.8 amu^½ Å in mass-weighted distance, and give 1.42 eV to phonons, so the emission peaks at 1.98 eV. Of that relaxation, 0.38 eV is the correction for the cell's size, mostly for the ions' polarisation beyond it. The motion and its forces are only those within the cell. By the forces that set off that motion, the phonons' mean energy is 65 meV, and so the Huang–Rhys factor is 22. That makes the band 0.72 eV wide at half its height in the cold, and 0.78 eV at 300 K. The two states' parabolas cross 0.69 eV up, which is the classical barrier to capture without light. Any error in DD-RSH-CAM's gap passes into these energies. Stiff modes rule the phonons' mean energy, so the Huang–Rhys factor is a lower bound. This isn't the light of a transition within Pd's own d or f shells, which wasn't calculated. This hybrid's light, as it's calculated here, wasn't checked against measurement.", "Where Pd has a partly filled d or f shell, its levels are less sure, since its starting structures and spins come from semilocal functionals, and a hybrid too can misplace such a shell. No run was made at a negative charge, since the search stops where PBEsol shows no level of the defect's own for more electrons, so such a state isn't ruled out.", "The search can miss holes that are trapped on separate anions, and the hybrid was given a further start for them only where its notes say so, on one choice of atoms. So a state with several holes may lie lower than any here, by some tenths of an eV or more, which would move or add levels on the valence band's side.", "No charge more positive than +4 was calculated, though it may reach one, so a level may be missing, and the formation energy too high."]}, "run_times": ["HSE06 single point, with a search for lower states, in our DFT code, 2 runs (60 to 61 atoms): 164 to 219 s each on 8 vCPUs (AMD EPYC).", "HSE06 relaxation, with a search for lower states, in our DFT code, 8 runs (60 to 61 atoms): 163 to 2,183 s each on 8 vCPUs (AMD EPYC, Intel Xeon).", "HSE06 band edges of the host in our DFT code (5 atoms): 8 s on 16 vCPUs (AMD EPYC).", "HSE06 relaxation of the host's own cell in our DFT code (5 atoms): 14 s on 8 vCPUs (AMD EPYC).", "HSE06 band edges of the host in our DFT code (5 atoms): 40 s on 8 vCPUs (Intel Xeon).", "DD-RSH-CAM single point, with a search for lower states, in our DFT code, 2 runs (60 to 61 atoms): 151 to 339 s each on 8 vCPUs (AMD EPYC).", "DD-RSH-CAM relaxation, with a search for lower states, in our DFT code, 9 runs (60 to 61 atoms): 299 to 8,031 s each on 8 vCPUs (AMD EPYC, Intel Xeon).", "DD-RSH-CAM band edges of the host in our DFT code (5 atoms): 9 s on 16 vCPUs (AMD EPYC).", "DD-RSH-CAM relaxation of the host's own cell in our DFT code (5 atoms): 21 s on 8 vCPUs (AMD EPYC).", "DD-RSH-CAM band edges of the host in our DFT code (5 atoms): 21 s on 8 vCPUs (AMD EPYC).", "HSE06 single point of a reference in our DFT code (1 atoms): 21 s on 8 vCPUs (AMD EPYC).", "r²SCAN single point, with a search for lower states, in our DFT code, 5 runs (60 to 61 atoms): 29 to 148 s each on 8 vCPUs (AMD EPYC, Intel Xeon).", "r²SCAN single point of a reference in our DFT code (1 atoms): 3 s on 8 vCPUs (AMD EPYC)."]}